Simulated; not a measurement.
{"formula": "Ba2Nb6O15(TeO3)2", "space_group": "C2/m", "property": "large polarons", "method": {"name": "r²SCAN, by Fröhlich's model and Feynman's solution of it, from the band masses, the Born charges and the vibrations at Γ", "program": "dft", "known_error": "In our tests on six simple semiconductors and halides, the electrons' coupling lay within 20% of the value that follows from measurements in five (listed by Devreese, arXiv:cond-mat/0004497) and was half of it in CuCl (whose measured phonon we took from memory), and holes, edges of d or f bands and compounds of Pb, Bi or Po weren't tested."}, "notes": ["Spin–orbit coupling is left out. Where an edge is made of the levels of Te, other than s levels, it can change that carrier's mass severalfold, and the other values change with the mass.", "Masses are in electron masses, at the polar phonons' energy from each band edge, and α is the Fröhlich coupling. The model leaves out short-range forces, which can trap a carrier whatever its α.", "Here k is in the reciprocal vectors of the cell that is given.", "The remaining notes are on the crystal's structure and ground state.", "The gap in r²SCAN is typically 20 to 30% too narrow, by our tests."], "caution": "Some of these results are doubtful; see the notes after them.", "structure": {"cell": {"a": 16.757, "b": 5.705, "c": 9.645, "beta": 96.78}, "sites": [["Ba", "4i", 0.1393, 0, 0.5285], ["Nb", "4i", 0.0982, 0, 0.9155], ["Nb", "4i", 0.3234, 0, 0.8308], ["Nb", "4i", 0.4808, 0, 0.3369], ["Te", "4i", 0.2746, 0, 0.2493], ["O", "2a", 0, 0, 0], ["O", "4h", 0, 0.2788, 0.5], ["O", "4i", 0.2095, 0, 0.8496], ["O", "4i", 0.358, 0, 0.3975], ["O", "4i", 0.4183, 0, 0.7209], ["O", "8j", 0.0659, 0.2408, 0.7788], ["O", "8j", 0.145, 0.2489, 0.0535], ["O", "8j", 0.2183, 0.2407, 0.331]], "relaxed_in": "r²SCAN", "starting_structure": "a measured one from the Crystallography Open Database"}, "values": {"electron_frohlich_coupling": null, "electron_polaron_binding_meV": null, "electron_polaron_mass_m_e": null, "hole_frohlich_coupling": null, "hole_polaron_binding_meV": null, "hole_polaron_mass_m_e": null, "mean_longitudinal_polar_phonon_meV": null}, "ground_state": {"method": "r²SCAN", "program": "dft", "energy_above_hull_meV_per_atom": 0, "magnetic_order": "none"}, "notes_on_the_results": {"notes": ["A vibration at Γ is imaginary, at 28i cm⁻¹, so the crystal would distort. That vibration's kinetic energy is 51% Nb and 48% O.", "ε∞ is 4.83. What follows is for the undistorted crystal, and leaves out any vibration that stays imaginary with the long wave's own field. By the others, 1/ε∞ − 1/ε₀, as a mean over directions, is 0.197. The longitudinal polar modes that screen most lie between 38 and 113 meV. Of all this, only ε∞ counts as a value.", "Electrons, at a point near k = (0, 0.07, 0.5): the conductivity mass is 1.1, and α uses ⟨√m⟩² = 1.3. Summed over the polar modes, α is 3.19, and with a mean phonon of 72 meV the length √(ħ/2mω) is 6.4 Å. The polaron is bound by 240 meV, and its mass is 2.6. With the band's anisotropy, the coupling is taken to add to the polaron's mass as α = 3.63 would in a round band. By direction and band, the masses run from about 0.66 to 2.1 or more, so one mass stands for them only roughly. None of these numbers for the electrons counts as a value, since the crystal would distort, and since in r²SCAN another valley at the zone-boundary point k = (1, 0, −0.5), or a flat stretch of the band, lies within 0.05 eV of their edge, and the model leaves that out.", "Holes, at the zone-boundary point k = (1, 0, −0.5): the conductivity mass is 0.79, and α uses ⟨√m⟩² = 3.8. Summed over the polar modes, α is 5.50, and with a mean phonon of 72 meV the length √(ħ/2mω) is 3.7 Å. The polaron is bound by 435 meV, and its mass is 2.9. With the band's anisotropy, the coupling is taken to add to the polaron's mass as α = 4.88 would in a round band. By direction and band, the masses run from about 1.4 to 18 or more, so one mass stands for them only roughly. The polaron's binding and mass are unsure, since so strongly coupled a carrier may well trap itself and hop, which a large polaron's model doesn't describe. None of these numbers for the holes counts as a value, since the crystal would distort, and since in some directions their band turns back short of the energy at which its mass is fitted, which can make the conductivity mass several times too light, and since in r²SCAN another valley at a point near k = (0.89, 0.27, 0.17), or a flat stretch of the band, lies within 0.05 eV of their edge, and the model leaves that out."]}, "run_times": {"this_property": ["r²SCAN DFPT Γ-point phonons, permittivity and Born charges with their ground state (31 atoms, 36 k-points, further k-points of its own for the field's response): 2.5 min on 16 vCPUs (AMD EPYC).", "r²SCAN single point with band energies, 5 runs (31 atoms, 24 k-points): from 10 s (bands at 15 k-points) to 37 s (bands at 197 k-points) on 16 vCPUs (AMD EPYC), summing to 98 s.", "r²SCAN single point with band energies, 2 runs (31 atoms, 24 k-points): 20 s (bands at 1 k-point) and 22 s (bands at 5 k-points) on 4 vCPUs (AMD EPYC).", "Together these used 70 vCPU-minutes."]}}